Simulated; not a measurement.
{"formula": "Mg2CdZnS4", "space_group": "I-42m", "property": "Seebeck coefficient against doping and temperature", "of": {"carriers": "electrons"}, "method": {"name": "Boltzmann equation at a constant relaxation time, on HSE06's bands with spin–orbit coupling, as our own script fitted them to its levels and r²SCAN's", "program": "The DFT code and BoltzTraP2 26.3.1"}, "notes": ["BoltzTraP2 interpolated the bands from 137 k-points that symmetry leaves distinct, and misses further points near the edges by about 1 meV.", "Each mass is that of one parabolic band with as many electrons and the same conductivity or Seebeck coefficient.", "The values without an axis are for grains of all orientations side by side.", "While one sign of carrier conducts, the coefficient depends on how the relaxation time changes with energy, and not on its length. The second set of values has scattering in proportion to the density of states, which in doped crystals missed measurements by more, nearly always falling short, and sometimes had the wrong sign.", "The highest power factor is sought among the dopings of 10¹⁷ to 10²¹ per cm³ that give the coefficient the carriers' own sign, and leave the Fermi level within 0.5 eV of the gap.", "Doping only moves the Fermi level in the static crystal's bands, which is crude at 10²¹ per cm³. Phonon drag and polarons are left out, and whether the crystal can be so doped or so heated isn't calculated.", "The remaining notes are on the crystal's structure and ground state.", "The gap in r²SCAN is typically 20 to 30% too narrow, by our tests."], "caution": "Some of these results are doubtful; see the notes after them.", "structure": {"cell": {"a": 5.669, "c": 11.184}, "sites": [["Mg", "4d", 0, 0.5, 0.25], ["Cd", "2a", 0, 0, 0], ["Zn", "2b", 0, 0, 0.5], ["S", "8i", 0.2348, 0.2348, 0.3748]], "relaxed_in": "r²SCAN", "starting_structure": "a calculated one from the Alexandria database"}, "values": {"net_doping_per_cm3": [1e+18, 1e+19, 1e+20, 1e+21], "seebeck_coefficient_microvolt_per_K": {"300 K": [-308, -131, -35, null], "600 K": [-398, -208, -68, null], "900 K": [-452, -259, -99, null]}, "seebeck_coefficient_with_scattering_by_density_of_states_microvolt_per_K": {"300 K": [-259, -94, -17, null], "600 K": [-346, -161, -36, null], "900 K": [-398, -207, -56, null]}, "seebeck_coefficient_by_axis_microvolt_per_K": {"a": {"300 K": [-308, -131, -35, null], "600 K": [-398, -208, -68, null], "900 K": [-452, -258, -99, null]}, "c": {"300 K": [-307, -132, -35, null], "600 K": [-398, -208, -69, null], "900 K": [-452, -259, -99, null]}}, "conductivity_over_relaxation_time_1e18_per_ohm_m_s": {"300 K": [0.12, 1.1, 9.8, null], "600 K": [0.11, 1.1, 9.7, null], "900 K": [0.11, 1.1, 9.4, null]}, "conductivity_over_relaxation_time_by_axis_1e18_per_ohm_m_s": {"a": {"300 K": [0.12, 1.2, 10, null], "600 K": [0.12, 1.1, 9.9, null], "900 K": [0.11, 1.1, 9.7, null]}, "c": {"300 K": [0.11, 1.1, 9.3, null], "600 K": [0.11, 1.0, 9.2, null], "900 K": [0.1, 1.0, 9.0, null]}}, "fermi_level_above_the_conduction_band_bottom_eV": {"300 K": [-0.02, 0.06, 0.3, null], "600 K": [-0.11, 0.03, 0.29, null], "900 K": [-0.21, -0.02, 0.28, null]}, "conductivity_mass_in_electron_masses": {"300 K": [0.24, 0.25, 0.29, null], "600 K": [0.25, 0.26, 0.29, null], "900 K": [0.26, 0.27, 0.3, null]}, "seebeck_mass_in_electron_masses": {"300 K": [0.23, 0.24, 0.25, null], "600 K": [0.24, 0.24, 0.25, null], "900 K": [0.24, 0.24, 0.25, null]}, "highest_power_factor_over_relaxation_time_1e10_W_per_m_K2_s": {"300 K": 2.0, "600 K": 5.4, "900 K": 9.7}, "doping_at_that_power_factor_per_cm3": {"300 K": 1e+19, "600 K": 3e+19, "900 K": 5e+19}, "seebeck_coefficient_at_that_power_factor_microvolt_per_K": {"300 K": -129, "600 K": -134, "900 K": -137}, "gap_of_these_bands_eV": 3.43}, "ground_state": {"method": "r²SCAN", "program": "dft", "energy_above_hull_meV_per_atom": 22, "magnetic_order": "none"}, "notes_on_the_results": {"notes": ["The bands are r²SCAN's, corrected by a fit to HSE06's own levels at 51 k-points. Near the edges the fit misses a point that is left out of it by about 2 meV, on average.", "The bands have a gap of 3.43 eV, against a gap of 2.89 eV in r²SCAN with spin–orbit coupling.", "Within 0.3 eV of their bottom, the conduction bands have minima at Γ (one valley).", "A null Seebeck coefficient at one doping is where the Fermi level would lie over 0.5 eV beyond the gap, which wasn't calculated."], "on_the_method": {"known_error": "In our only tests with gaps over 1 eV in r²SCAN, on three oxides and TiCoSb, whose gaps reach 2.2 eV, it fell short of all 14 measured coefficients, typically by a third."}}, "run_times": {"this_property": ["r²SCAN+SOC single point with band energies, 3 runs (8 atoms, 75 k-points): from 11 s (bands at 27 k-points) to 30 s (bands at 80 k-points) on 16 vCPUs, summing to 58 s.", "r²SCAN+SOC single point with band energies (8 atoms, 75 k-points, bands at 6 k-points): 36 s on 4 vCPUs (AMD EPYC 7R13).", "Gaussian-process model of a hybrid's correction to the bands, 3 runs: 1 to 2 s each on 4 vCPUs (Intel Xeon), summing to 5 s.", "HSE06+SOC single point with band energies, 2 runs (8 atoms, 3×3×3 k-mesh, light settings): 2.1 min (bands at 20 k-points) and 2.2 min (bands at 25 k-points) on 16 vCPUs (AMD EPYC).", "BoltzTraP2, band interpolation and Boltzmann transport (8 atoms, 16 bands, 137 irreducible k-points): 6 s on 4 vCPUs (Intel Xeon).", "BoltzTraP2, band interpolation and search for valleys (8 atoms, 16 bands, 137 irreducible k-points): 3 s on 4 vCPUs (Intel Xeon).", "Together these used 88 vCPU-minutes."]}}